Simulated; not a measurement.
{"formula": "BaCuSeF", "space_group": "P4/nmm", "property": "relaxed structure and ground state", "method": {"name": "r²SCAN+D4", "program": "dft", "in_general": "The crystal is relaxed with density functional theory in a plane-wave PAW code, using r²SCAN+D4, with spin. That is r²SCAN, a meta-GGA functional, with the D4 correction for dispersion forces. DFT starts from a learned potential's guess (PET-MAD or PET-OMat) where that lies near the starting structure, and from the starting structure too where the guess goes far. A few collinear magnetic orders are tried wherever a moment survives, and the relaxation keeps the starting symmetry unless such an order lowers it. All this is at 0 K, for perfectly ordered crystals, without zero-point energy, spin–orbit coupling or a Hubbard U. D4 adds an attraction between pairs of atoms, whose strength goes by their elements, their numbers of neighbours and their estimated charges, and a term for triples. For many elements the pairs' strength can change abruptly with the number of neighbours, which put steps of up to 40 meV per atom in the energies of their measured crystals as we scaled the cells. Such steps turned up with Be, Na, Mg, K, Ca, Cr, Mn, Fe, Co, Ni, Rb, Sr, Tc, Ru, Pd, In, Sn, Cs, Ba, Eu, Re, Os, Tl and Pb, though seldom with some of them. Smaller ones, of up to about 7 meV per atom, also turned up with some of the other elements, most often Mo and W."}, "notes": ["The dispersion term of r²SCAN+D4 can change abruptly with an atom's number of neighbours. As we scaled measured crystals' cells, this put steps of up to 10 meV per atom in the energies of some with Ba. We didn't check this crystal or its elements' references for such a step. One could make its cell and energy wrong."], "structure": {"origin_choice": 2, "cell": {"a": 4.205, "c": 9.14}, "sites": [["Ba", "2c", 0.25, 0.25, 0.3285], ["Cu", "2a", 0.75, 0.25, 0], ["Se", "2c", 0.25, 0.25, 0.8478], ["F", "2b", 0.75, 0.25, 0.5]], "relaxed_in": "r²SCAN+D4", "starting_structure": "a calculated one from the Materials Project", "before_relaxation": {"space_group": "P4/nmm", "origin_choice": 2, "cell": {"a": 4.264, "c": 9.247}, "sites": [["Ba", "2c", 0.25, 0.25, 0.3276], ["Cu", "2a", 0.75, 0.25, 0], ["Se", "2c", 0.25, 0.25, 0.8488], ["F", "2b", 0.75, 0.25, 0.5]]}}, "values": {"volume_Å3_per_atom": 20.2, "density_g_per_cm3": 6.14, "formation_energy_eV_per_atom": -2.255, "band_gap_eV": 1.72, "least_direct_gap_eV": 1.72, "magnetic_order": "none"}, "notes_on_the_results": {"notes": ["Relaxed BaCuSeF: space group P4/nmm, 8 atoms in the primitive cell, 20.20 Å³ per atom, 6.14 g/cm³", "Neighbours: Ba has 4 F at 2.62 Å and 4 Se at 3.38 Å [BaF₄Se₄ square antiprism]. Cu has 4 Se at 2.52 Å and 4 Cu at 2.97 Å [CuSe₄ tetrahedron]. Se has 4 Cu at 2.52 Å and 4 Ba at 3.38 Å. F has 4 Ba at 2.62 Å. The shortest Ba–Cu distance is 3.67 Å.", "Formation energy: −2.255 eV per atom, from bcc Ba (space group Im-3m), fcc Cu (space group Fm-3m), trigonal Se (space group P3_121) and F₂ molecules.", "Magnetism: no moments survive from a start with parallel spins.", "Band gap (r²SCAN+D4): 1.72 eV, direct, at Γ."]}, "run_times": {"this_calculation": ["r²SCAN+D4 single point, 2 runs (8 atoms): 8 s (256 k-points) and 10 s (64 k-points, spin-polarised) on 4 vCPUs (AMD EPYC).", "r²SCAN+D4 relaxation (8 atoms, 64 k-points, 6 steps): 14 s on 4 vCPUs (AMD EPYC).", "r²SCAN+D4 single point with band energies, 2 runs (8 atoms, 64 k-points): 8 s (bands at 58 k-points) and 8 s (bands at 3 k-points) on 4 vCPUs (AMD EPYC).", "Together these used 3.2 vCPU-minutes."]}}